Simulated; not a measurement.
{"formula": "Fr2Cr3Se6", "space_group": "C2/m", "property": "electric field gradients and quadrupole couplings", "method": {"name": "r²SCAN+rVV10", "program": "dft", "known_error": "In our tests on 74 crystals, none a known magnet or with a U, 83 quadrupole couplings lay typically 10% from the measured ones, but small ones can be far off, and in four salts with nearly degenerate d orbitals Fe's Mössbauer splittings were mostly 1.6 to 3 times too large."}, "notes": ["The gradients are for atoms at rest. Vzz is the tensor's principal value of largest size. A coupling is the size of eQVzz/h, for the isotope's tabulated quadrupole moment Q (Stone, IAEA, INDC(NDS)-0833, 2021). A site's number counts its element's sites in the structure's order.", "We haven't compared a gradient at Fr with measurement, so the known error doesn't cover it.", "The gradients are those of the magnetic state, whose order, uneven filling of the orbitals or slight distortion can give a site a gradient or an asymmetry that the structure's symmetry forbids. Where it makes a site's atoms differ, the largest is given. An NQR line leaves out the hyperfine field of that order, which would split it.", "The values leave out spin–orbit coupling.", "The remaining notes are on the crystal's structure and ground state.", "Nearly all the compounds of Fr from which the hull is built are copies of like elements' compounds, so a missing competing phase is likelier than usual.", "Without a U, r²SCAN+rVV10 can turn an insulating sulfide or selenide with moments into a metal, as r²SCAN did GaV₄S₈ in our tests, though most such metals had no gap in HSE06 either.", "r²SCAN+rVV10 can give a metal moments that are too large, or that the real one lacks, and can choose the wrong order."], "caution": "Some of these results are doubtful; see the notes after them.", "structure": {"cell": {"a": 6.415, "b": 11.117, "c": 8.763, "beta": 104.17}, "sites": [["Fr", "4g", 0, 0.1666, 0], ["Cr", "2c", 0, 0, 0.5], ["Cr", "4h", 0, 0.3321, 0.5], ["Se", "4i", 0.2831, 0, 0.3374], ["Se", "8j", 0.2229, 0.1647, 0.6628]], "relaxed_in": "r²SCAN+rVV10", "starting_structure": "a guess, made by putting other elements into another crystal's structure, with its cell estimated from like compounds, by learned potentials and a fit to DFT's volumes"}, "values": {"sites": {"Fr": {"Vzz_1e21_V_per_m2": -35.6, "asymmetry": 0.0}, "Cr1": {"Vzz_1e21_V_per_m2": 0.5, "asymmetry": 0.54, "Vzz_axis": "towards a neighbouring Se", "isotope": "53Cr", "quadrupole_coupling_size_MHz": 1.83, "highest_NQR_line_MHz": 0.957}, "Cr2": {"Vzz_1e21_V_per_m2": -0.26, "asymmetry": 0.02, "Vzz_axis": "at 21° to its shortest bond (to Se)", "isotope": "53Cr", "quadrupole_coupling_size_MHz": 0.932, "highest_NQR_line_MHz": 0.466}, "Se1": {"Vzz_1e21_V_per_m2": -8.7, "asymmetry": 0.13}, "Se2": {"Vzz_1e21_V_per_m2": -8.63, "asymmetry": 0.12}}}, "ground_state": {"method": "r²SCAN+rVV10", "program": "dft", "energy_above_hull_meV_per_atom": 26, "magnetic_order": "ferromagnetic", "kind_of_order_is_decided_in_this_method": false}, "notes_on_the_results": {"notes": ["By Löwdin's projections, Cr1's d orbitals hold 4.73 electrons, and dxy + dx²−y² − (dxz + dyz)/2 − dz² is 0.00, with z along the axis of Vzz; Cr2's d orbitals hold 4.73 electrons, and dxy + dx²−y² − (dxz + dyz)/2 − dz² is 0.00, with z along the axis of Vzz. These counts move charge from anions to cations, so they compare only between sites with like neighbours, and to about 0.03 electron. A positive imbalance makes Vzz more positive, but uneven p orbitals, which aren't counted, often outweigh it.", "At Fr, Se1 and Se2, a coarser mesh of k-points may change the gradient by up to a quarter, or by 0.04 × 10²¹ V/m² where it is small.", "The remaining notes are on the crystal's structure and ground state.", "The magnetic order is undecided, since the lowest states are too close to rank with confidence."]}, "run_times": {"this_property": ["r²SCAN+rVV10 single point with electric field gradients, 2 runs (11 atoms, spin-polarised): 83 s (320 k-points) and 4.8 min (640 k-points) on 16 vCPUs (Intel Xeon).", "r²SCAN+rVV10 single point (11 atoms, 320 k-points, spin-polarised): 3.0 min on 16 vCPUs (Intel Xeon).", "Together these used 2.4 vCPU-hours."]}}